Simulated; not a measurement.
{"formula": "SrSeO3", "space_group": "P2_1/c", "property": "effective masses", "method": {"name": "r²SCAN without spin–orbit coupling or phonons, as the bare bands' conductivity masses, averaged over each edge's carriers at 300 K", "program": "The DFT code and BoltzTraP2 26.3.1", "known_error": "We have no test on bands as narrow as its holes', whose masses depend strongly on the functional, and whose real carriers often hop as small polarons, while in our tests the electrons' masses of 12 semiconductors were 8% off HSE06's."}, "notes": ["A carrier's mass is the harmonic mean over directions.", "The distance to the next band is the least at one k-point, among the states within 0.1 eV of the edge.", "Coordinates of k are in the reciprocal axes of the conventional cell.", "The remaining notes are on the crystal's structure and ground state.", "The gap in r²SCAN is typically 20 to 30% too narrow, by our tests."], "values": {"electron_mass_mₑ": 1.3, "electron_masses_by_direction_mₑ": {"at 4° from the normal to the bc plane": 0.7, "along b": 2.2, "at 4° from c": 2.4}, "electron_density_of_states_mass_mₑ": 2.6, "effective_density_of_conduction_states_at_300_K_per_cm3": 1e+20, "conduction_bottom_at": "zone-boundary point k = (0.5, 0, 0)", "distance_to_the_next_conduction_band_eV": 0.17, "hole_mass_mₑ": 5.8, "hole_masses_by_direction_mₑ": {"at 2° from a": 2.3, "at 2° from the normal to the ab plane": 18, "along b": 39}, "hole_density_of_states_mass_mₑ": 15, "effective_density_of_valence_states_at_300_K_per_cm3": 1.4e+21, "valence_top_at": "zone-boundary point k = (0.5, 0.5, −0.5)", "distance_to_the_next_valence_band_eV": 0.0}, "structure": {"cell": {"a": 6.674, "b": 7.106, "c": 8.47, "beta": 127.18}, "sites": [["Sr", "4e", 0.1515, 0.136, 0.3747], ["Se", "4e", 0.3524, 0.665, 0.5994], ["O", "4e", 0.0964, 0.6873, 0.984], ["O", "4e", 0.2206, 0.0195, 0.9421], ["O", "4e", 0.3869, 0.5929, 0.8055]], "relaxed_in": "r²SCAN", "starting_structure": "a calculated one from the Alexandria database"}, "ground_state": {"method": "r²SCAN", "program": "dft", "energy_above_hull_meV_per_atom": 5, "magnetic_order": "none"}, "notes_on_the_results": {"notes": ["Two bands meet at the valence top, to within 5 meV.", "The remaining notes are on the crystal's structure and ground state.", "The crystal lies 5 meV per atom above another structure of this formula, a measured one (COD 2213989) in space group P2_1/m."]}, "run_times": {"this_property": ["r²SCAN single point with band energies, 5 runs (20 atoms, 36 k-points): from 9 s (bands at 55 k-points) to 28 s (bands at 320 k-points) on 16 vCPUs (AMD EPYC), summing to 91 s.", "r²SCAN single point with band energies, 2 runs (20 atoms, 36 k-points): 13 s (bands at 5 k-points) and 13 s (bands at 1 k-point) on 4 vCPUs (Intel Xeon).", "BoltzTraP2, band interpolation and Boltzmann transport (20 atoms, 6 bands, 576 irreducible k-points): 28 s on 4 vCPUs (AMD EPYC).", "Together these used 28 vCPU-minutes."]}}